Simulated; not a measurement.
{"title": "On LiF(100), one Li atom takes 1 DME", "sort": "ligand addition", "process": "A model of a step in thermal atomic layer etching. Materials and reagents are varied systematically, so this pair needn't be a known or workable etch.", "surface": "LiF(100). The reacting atom is one of the top Li atoms, chosen for its low coordination. It starts with 5 F as neighbours, of which no F is terminal.", "notation": "Each energy is that of its equation's right side less the left, so it's negative where energy is released. What isn't in square brackets is a gas. DME is 1,2-dimethoxyethane.", "series": [{"series": "On fluorides and fluorinated surfaces, a metal atom takes 1 DME", "what_changes": "the surface", "here": "LiF(100)"}, {"series": "On LiF(100), one Li atom takes 1 of a neutral base", "what_changes": "the ligand", "here": "DME"}], "method": {"slab": "The slab was cut from the crystal, at r²SCAN+rVV10's lattice, as a stoichiometric and nonpolar one whose ending the learned potential PET-MAD chose. Both its sides were relaxed in r²SCAN+rVV10 before its lowest atoms were held. For this record DFT relaxed all but the 60 held atoms of the slab's 150 (Li₇₅F₇₅), in a periodic cell of 11.58 by 11.58 Å at 118° (1.18 nm²) that is 27.5 Å high.", "dft": "Plane-wave PAW DFT in our DFT code, with a cutoff of 570 eV (around which the plane waves fade out), the Γ point alone, Gaussian smearing of 0.02 eV and a dipole correction. Each gas is one molecule in a box, at the same cutoff. Structures were converged on r²SCAN+rVV10's own forces, to 0.03 eV/Å unless a doubt says otherwise, by our optimiser, in which a learned potential only chooses the next point. Each energy is then a single point with a search for lower electronic states, magnetic ones included. The values in HSE06-D3(BJ), rev-vdW-DF2, RPBE and ωB97M-V are such single points on r²SCAN+rVV10's structures, and not those methods' own minima or saddles. RPBE has no dispersion term, so can put a state that dispersion binds, as it does a large adsorbed molecule, far too high.", "search": "Each changed surface was searched with the potential PET-MAD-S 1.6, learned from r²SCAN without spin, with D3(BJ) added, in 144 to 480 relaxations from random starts, short hot dynamics, ligands placed anew and hops of anions. Only forms in which every ligand is whole and bonded to the reacting atom, and no other metal atom has moved by over 1.6 Å, were counted. Those counts include a deeper search, from new starts and with more moves of anions, for the surface without its Li atom and 1 F. The vacancy was also searched without the limit on moves, which gained 0.1 eV at most. Molecules' shapes and spins were searched with the learned potential OrbMol-v2. DFT relaxed the lowest one or few of each, and its own lowest is given. A lower form may exist.", "crystal": "The bulk crystal is LiF in the space group Fm-3m, relaxed in r²SCAN+rVV10, with a 9×9×9 mesh of k-points."}, "known_errors": ["This sort of step hasn't been checked against measurements on surfaces.", "A search with twice the effort and another seed led DFT to a form of one of the changed surfaces over 0.1 eV lower in 11 of 46 repeated cases (by up to 1.33 eV). Those repeats were made without any deeper search. On halides, slabs with 1.5 to 2.1 times the atoms changed 12 cases' energies by 0.076 eV on average (2.1% of their mean size), and by at most 0.22. VASP, on the same structures and where it found the same total moments, changed 26 cases' energies by 0.035 eV on average (1.3% of their mean size), and by at most 0.18. A finer k-mesh changed 24 cases' energies by 0.007 eV on average (0.2% of their mean size), and by at most 0.08.", "With two or more ligands on the atom, one search alone can miss a far lower form. ", "Molecules and crystals passed our check of the changes between like cases, against measured or tabulated enthalpies, which include the vibrations that these energies lack. r²SCAN+rVV10's mean errors, with their shares of the enthalpies' mean size, were 0.17 eV (5%) for 19 sublimations of halides, 0.10 eV (9%) for 13 gaseous dimers and adducts, 0.31 eV (33%) for 9 gas reactions that each exchange two to four F for Cl (half of it from InF₃ alone) and 0.33 eV (35%) for 4 reactions that form gaseous acetylacetonates. In the first two groups its values mostly lie above the enthalpies. On r²SCAN+rVV10's structures the four shares were 4, 8, 50 and 52% in HSE06-D3(BJ); 11, 10, 39 and 46% in rev-vdW-DF2; 43, 42, 41 and 53% in RPBE; 4, 5, 35 and 24% in ωB97M-V.", "Energies are electronic ones, extrapolated to no smearing, with no zero-point, thermal or entropy terms and no spin–orbit coupling. They hold for this slab and coverage, and the slab's size wasn't varied for this case.", "These are differences between minima. No barrier was calculated, nor any decomposition of the ligands, and each gas is the one written molecule, though some would condense or form larger ones."], "values": [{"quantity": "energy to take up the last ligand", "definition": "[the starting surface] + DME → [the surface with 1 DME on its Li atom]", "eV": {"r²SCAN+rVV10": -0.68, "HSE06-D3(BJ)": -0.76, "rev-vdW-DF2": -0.53, "RPBE": 0.26, "ωB97M-V": -0.66}, "agreement": "The 4 methods with dispersion agree on the sign, and span 0.23 eV, or 34% of r²SCAN+rVV10's value. RPBE, without dispersion, has the opposite sign to r²SCAN+rVV10."}, {"quantity": "energy for the atom to leave with its ligands", "definition": "[the surface with 1 DME on its Li atom] → [the surface without its Li atom and 1 F] + LiF(DME)", "eV": {"r²SCAN+rVV10": 3.61, "HSE06-D3(BJ)": 3.8, "rev-vdW-DF2": 3.2, "RPBE": 2.14, "ωB97M-V": 3.51}, "agreement": "The 4 methods with dispersion agree on the sign, and span 0.60 eV, or 17% of r²SCAN+rVV10's value. RPBE, without dispersion, has the same sign as r²SCAN+rVV10."}, {"quantity": "energy for the atom to leave as its plain halide", "definition": "[the starting surface] → [the surface without its Li atom and 1 F] + LiF", "eV": {"r²SCAN+rVV10": 4.18, "HSE06-D3(BJ)": 4.22, "rev-vdW-DF2": 3.79, "RPBE": 3.25, "ωB97M-V": 4.07}, "agreement": "The 4 methods with dispersion agree on the sign, and span 0.43 eV, or 10% of r²SCAN+rVV10's value. RPBE, without dispersion, has the same sign as r²SCAN+rVV10."}, {"quantity": "energy of the whole removal from this site", "definition": "[the starting surface] + DME → [the surface without its Li atom and 1 F] + LiF(DME)", "eV": {"r²SCAN+rVV10": 2.93, "HSE06-D3(BJ)": 3.04, "rev-vdW-DF2": 2.67, "RPBE": 2.4, "ωB97M-V": 2.85}, "agreement": "The 4 methods with dispersion agree on the sign, and span 0.37 eV, or 13% of r²SCAN+rVV10's value. RPBE, without dispersion, has the same sign as r²SCAN+rVV10."}, {"quantity": "energy of the whole removal from the bulk crystal", "definition": "[one Li atom's share of the bulk crystal] + DME → LiF(DME)", "eV": {"r²SCAN+rVV10": 1.77, "HSE06-D3(BJ)": 1.93, "rev-vdW-DF2": 1.61, "RPBE": 1.48, "ωB97M-V": 1.71}, "agreement": "The 4 methods with dispersion agree on the sign, and span 0.32 eV, or 18% of r²SCAN+rVV10's value. RPBE, without dispersion, has the same sign as r²SCAN+rVV10."}], "states": {"about": "All of these are r²SCAN+rVV10's, unless a key names another method. An atom's number is its place in the cell, and a bonded neighbour is any atom within about 1.3 times the sum of the covalent radii. A slab's gap and edges are those of the whole thin slab at its k-points, surface states and underside included, so they aren't the material's own. Where a molecule has no bound empty level, its LUMO is a state of its box. The dipole is the whole cell's, and is positive where its positive end is on top. Numbers differ from state to state. Positions are those of the reacting atom, its ligands and their bonded neighbours, or of the atoms around a vacancy, with the vacuum along +z.", "each": [{"state": "the starting surface", "formula": "Li₇₅F₇₅", "bonded_neighbours_Å": {"Li52": "F110 1.95, F129 1.99, F124 1.99, F122 1.99, F123 1.99"}, "bonds_that_tie_it_to_the_surface_Å": {"Li52": [1.95, 1.99, 1.99, 1.99, 1.99]}, "bader_charges_e": {"Li52": 0.92}, "gap_eV": {"r²SCAN+rVV10": 7.77, "HSE06-D3(BJ)": 8.75}, "band_edges_from_the_vacuum_eV": {"r²SCAN+rVV10": {"highest_filled": -8.18, "lowest_empty": -0.41}, "HSE06-D3(BJ)": {"highest_filled": -9.27, "lowest_empty": -0.53}}, "dipole_e_Å": -0.02, "positions_Å": "Li52 5.80 5.79 13.93; F110 5.79 5.79 11.98; F122 6.81 7.50 13.99; F123 4.77 4.09 13.99; F124 7.50 4.77 13.99; F129 4.09 6.81 13.99"}, {"state": "the surface with 1 DME on its Li atom", "formula": "Li₇₅C₄H₁₀O₂F₇₅", "other_starts_relaxed_by_dft_lie_higher_by_eV": [0.06, 0.06, 0.06], "bonded_neighbours_Å": {"Li52": "F129 2.00, F122 2.01, F124 2.03, F123 2.03, F110 2.15, O151 2.24"}, "bonds_that_tie_it_to_the_surface_Å": {"Li52": [2.0, 2.01, 2.03, 2.03, 2.15]}, "ligands'_bonds_to_metal_atoms_Å": ["DME: O151–Li52 2.24, O155–Li58 2.07"], "rise_from_its_starting_place_Å": 0.21, "bader_charges_e": {"Li52": 0.92, "O151": -1.14, "O155": -1.14, "sum over the ligands": -0.01}, "gap_eV": {"r²SCAN+rVV10": 5.94, "HSE06-D3(BJ)": 6.56}, "band_edges_from_the_vacuum_eV": {"r²SCAN+rVV10": {"highest_filled": -6.17, "lowest_empty": -0.22}, "HSE06-D3(BJ)": {"highest_filled": -7.02, "lowest_empty": -0.47}}, "dipole_e_Å": 0.56, "positions_Å": "Li52 5.78 5.82 14.14; Li58 5.12 8.52 14.11; F110 5.79 5.79 11.99; F122 6.86 7.50 13.98; F123 4.76 4.06 14.00; F124 7.51 4.76 13.99; F129 4.06 6.81 13.99; O151 5.79 5.67 16.38; C152 6.38 4.47 16.86; C153 5.12 6.35 17.43; C154 4.39 7.57 16.91; O155 5.19 8.48 16.18; C156 6.35 8.92 16.86; H157 5.60 3.74 17.12; H158 6.99 4.67 17.74; H159 7.01 4.09 16.06; H160 4.37 5.69 17.89; H161 5.84 6.62 18.21; H162 3.60 7.27 16.23; H163 3.94 8.08 17.78; H164 6.74 9.76 16.29; H165 6.11 9.25 17.88; H166 7.11 8.13 16.91"}, {"state": "DME", "formula": "C₄H₁₀O₂", "bader_charges_e": {"O5": -1.12}}, {"state": "the surface without its Li atom and 1 F", "formula": "Li₇₄F₇₄", "other_starts_relaxed_by_dft_lie_higher_by_eV": [0.29, 0.37], "bonded_neighbours_Å": {"F109": "Li59 1.89, Li22 1.92, Li50 1.93, Li53 1.93, Li51 1.97", "F123": "Li46 1.85, Li73 1.90, Li52 1.90, Li51 1.93", "F121": "Li57 1.85, Li74 1.89, Li73 1.93, Li50 1.95", "F122": "Li61 1.85, Li55 1.89, Li52 1.93, Li53 1.96", "Li59": "F92 1.85, F109 1.89, F112 1.97, F111 1.97, F113 2.01", "Li57": "F130 1.83, F121 1.85, F111 1.93, F126 1.95", "Li61": "F129 1.83, F122 1.85, F112 1.93, F127 1.94", "Li60": "F132 1.81, F127 1.90, F126 1.90, F113 1.91"}, "gap_eV": {"r²SCAN+rVV10": 7.39, "HSE06-D3(BJ)": 8.46}, "dipole_e_Å": -0.04, "positions_Å": "Li57 5.30 8.70 13.92; Li59 4.14 6.78 11.80; Li60 2.19 7.95 13.91; Li61 3.00 4.86 13.92; F109 5.76 5.81 11.91; F121 6.83 7.66 14.01; F122 4.63 3.99 14.01; F123 7.63 4.69 14.00"}, {"state": "LiF(DME)", "formula": "LiC₄H₁₀O₂F", "other_starts_relaxed_by_dft_lie_higher_by_eV": [0.06], "bonded_neighbours_Å": {"Li1": "F2 1.64, O3 2.00, O7 2.01, C5 2.57"}, "bader_charges_e": {"Li1": 0.91, "F2": -0.9, "O3": -1.15, "O7": -1.14}, "homo_lumo_gap_eV": {"r²SCAN+rVV10": 5.64, "HSE06-D3(BJ)": 6.42}, "positions_Å": "Li1 7.44 9.77 7.92; F2 7.26 9.92 6.30; O3 7.84 7.84 8.24; C4 7.04 7.06 7.34; C5 9.20 7.90 7.79; C6 9.89 8.92 8.66; O7 9.30 10.21 8.52; C8 9.85 10.96 7.42; H9 7.45 6.05 7.24; H10 6.98 7.57 6.37; H11 6.05 7.00 7.78; H12 9.68 6.92 7.90; H13 9.22 8.21 6.74; H14 9.77 8.65 9.72; H15 10.96 8.96 8.43; H16 9.40 11.95 7.47; H17 10.93 11.04 7.54; H18 9.58 10.51 6.47"}, {"state": "LiF", "formula": "LiF", "bonded_neighbours_Å": {"Li1": "F2 1.57"}, "bader_charges_e": {"Li1": 0.93, "F2": -0.93}}]}, "run_times": ["r²SCAN+rVV10 relaxation in our DFT code, with the learned potential PET-MAD choosing the steps, 11 runs (148 to 166 atoms): 31 to 297 s each on 16 vCPUs (AMD EPYC, Intel Xeon).", "r²SCAN+rVV10 single point in our DFT code, with a search for lower electronic states, 11 runs (148 to 166 atoms): 37 to 120 s each on 16 vCPUs (AMD EPYC, AMD EPYC 9755, Intel Xeon, Intel Xeon 6975P-C).", "search for low forms with the learned potential PET-MAD and D3(BJ), 5 runs (148 to 166 atoms): 2,024 to 4,570 s each on 16 vCPUs (AMD EPYC).", "search for low forms with the learned potential PET-MAD and D3(BJ) (150 atoms): 2,398 s on 32 vCPUs (AMD EPYC).", "rev-vdW-DF2 single point in our DFT code, with a search for lower electronic states, 4 runs (148 to 166 atoms): 28 to 78 s each on 16 vCPUs (AMD EPYC, AMD EPYC 9755).", "RPBE single point in our DFT code, with a search for lower electronic states, 4 runs (148 to 166 atoms): 17 to 46 s each on 16 vCPUs (AMD EPYC, Intel Xeon 6975P-C).", "HSE06-D3(BJ) single point in our DFT code, with a search for lower electronic states, 3 runs (148 to 150 atoms): 11 to 21 s each on one H200.", "ωB97M-V single point in our DFT code, with a search for lower electronic states, 3 runs (148 to 150 atoms): 18 to 25 s each on one H200.", "HSE06-D3(BJ) single point in our DFT code, with a search for lower electronic states (166 atoms): 14 s on one H100.", "ωB97M-V single point in our DFT code, with a search for lower electronic states (166 atoms): 22 s on one H100.", "search for a molecule's low forms with the learned potential OrbMol-v2, 3 runs (2 to 18 atoms): 13 to 57 s each on 8 vCPUs (AMD EPYC, Intel Xeon).", "r²SCAN+rVV10 relaxation of a molecule in our DFT code, with the learned potential OrbMol-v2 choosing the steps, 4 runs (2 to 18 atoms): 14 to 48 s each on 16 vCPUs (AMD EPYC).", "r²SCAN+rVV10 single point of a molecule in our DFT code, with a search for lower electronic states, 4 runs (2 to 18 atoms): 37 to 92 s each on 8 vCPUs (AMD EPYC, AMD EPYC 9755, Intel Xeon).", "rev-vdW-DF2 single point of a molecule in our DFT code, with a search for lower electronic states, 3 runs (2 to 18 atoms): 20 to 61 s each on 8 vCPUs (AMD EPYC, AMD EPYC 9755).", "RPBE single point of a molecule in our DFT code, with a search for lower electronic states, 3 runs (2 to 18 atoms): 9 to 26 s each on 8 vCPUs (AMD EPYC, Intel Xeon).", "HSE06-D3(BJ) single point of a molecule in our DFT code, with a search for lower electronic states (16 atoms): 13 s on one H200.", "ωB97M-V single point of a molecule in our DFT code, with a search for lower electronic states (16 atoms): 20 s on one H200.", "HSE06-D3(BJ) single point of a molecule in our DFT code, with a search for lower electronic states (18 atoms): 11 s on one H100.", "ωB97M-V single point of a molecule in our DFT code, with a search for lower electronic states (18 atoms): 18 s on one H100.", "HSE06-D3(BJ) single point of a molecule in our DFT code, with a search for lower electronic states (2 atoms): 18 s on 8 vCPUs (AMD EPYC).", "ωB97M-V single point of a molecule in our DFT code, with a search for lower electronic states (2 atoms): 49 s on 8 vCPUs (AMD EPYC).", "r²SCAN+rVV10 single point of the bulk crystal in our DFT code, with a search for lower electronic states (2 atoms): 3 s on 16 vCPUs (AMD EPYC).", "rev-vdW-DF2 single point of the bulk crystal in our DFT code, with a search for lower electronic states (2 atoms): 4 s on 16 vCPUs (AMD EPYC).", "RPBE single point of the bulk crystal in our DFT code, with a search for lower electronic states (2 atoms): 3 s on 16 vCPUs (AMD EPYC).", "HSE06-D3(BJ) single point of the bulk crystal in our DFT code, with a search for lower electronic states (2 atoms): 16 s on 16 vCPUs (AMD EPYC).", "ωB97M-V single point of the bulk crystal in our DFT code, with a search for lower electronic states (2 atoms): 17 s on one H200."]}